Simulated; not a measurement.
{"formula": "SrSnN2", "space_group": "I-42d", "property": "refractive index and optical absorption", "method": {"name": "r²SCAN by independent particles, moved to HSE06's gap, without excitons, local fields, phonons or spin–orbit coupling", "program": "dft", "known_error": "In our tests on 54 crystals with direct gaps over 1.2 eV, it missed the refractive index measured below the gap by 3% on average, while Abbe numbers were about a quarter too high, and absorption near the edge was often only half the measured."}, "notes": ["The onsets share the error of HSE06's gap. In our tests on 150 semiconductors to which it gave 1 to 4 eV, HSE06 missed the measured gap by 0.3 eV on average, and was up to about 1 eV too narrow in ionic ones.", "The remaining notes are on the crystal's structure and ground state.", "The gap in r²SCAN is typically 20 to 30% too narrow, by our tests."], "structure": {"cell": {"a": 5.926, "c": 7.742}, "sites": [["Sr", "4a", 0, 0, 0], ["Sn", "4b", 0, 0, 0.5], ["N", "8d", 0.3167, 0.25, 0.125]], "relaxed_in": "r²SCAN", "starting_structure": "a calculated one from the Alexandria database"}, "values": {"refractive_index_at_long_wavelengths": 2.35, "electronic_permittivity": 5.54, "refractive_index_at_589_nm": 2.54, "refractive_index_at_589_nm_by_polarisation": {"across c": 2.53, "along c": 2.55}, "birefringence_at_long_wavelengths": 0.098, "birefringence_at_589_nm": 0.028, "abbe_number": null, "onset_of_direct_absorption_at_1_per_μm_eV": 2.23, "onset_above_band_gap_eV": 0.05, "onset_of_direct_absorption_at_10_per_μm_eV": 3.37, "direct_absorption_at_589_nm_per_μm": 0, "efficiency_of_an_ideal_solar_cell_0.5_μm_thick_by_direct_absorption_percent": 16.6}, "ground_state": {"method": "r²SCAN", "program": "dft", "energy_above_hull_meV_per_atom": 0, "magnetic_order": "none"}, "notes_on_the_results": {"notes": ["Every transition is moved up by 0.59 eV, which makes the least direct gap 2.18 eV, as in HSE06. That is also its band gap.", "The transition across r²SCAN's least direct gap, at Γ, is allowed: its Kane energy 2|p|²/m is 2.10 eV, as a mean over polarisations (0.00 across c and 6.3 along c).", "Some polarisation reaches 1 per μm at 2.18 eV, and at 2.80 eV all of them do, a spread of 0.62 eV. By axis, it is first reached at 2.80 eV across c and 2.18 eV along c.", "Up to 9 eV, the mean ε₂, smoothed, has peaks of 7.4 at 5.2 eV and 8.1 at 6.7 eV.", "The mean index rises by 0.1256 from 656 to 486 nm, for an Abbe number of 12.2, which doesn't count, since the crystal absorbs at or near those wavelengths.", "Sunlight (AM1.5G) offers 11.0 mA/cm² above the band gap of 2.18 eV, of which a film 500 nm thick on a mirror, with no reflection at its front, absorbs 9.6. With only the radiative loss of a perfect absorber with that gap, a film's efficiency would be 16.6%."]}, "run_times": {"this_property": ["HSE06 single point with band energies (8 atoms, 75 k-points, bands at 1 k-point): 20 s on 16 vCPUs (AMD EPYC).", "r²SCAN single point with independent-particle optics, 2 runs (8 atoms, 5×5×5 k-mesh): 10 s (1 k-point for the optics, 23 empty bands) and 70 s (38 empty bands) on 4 vCPUs (AMD EPYC).", "Together these used 11 vCPU-minutes."]}}